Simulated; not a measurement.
{"formula": "CeB4", "space_group": "P4/mbm", "property": "relaxed structure and ground state", "method": {"name": "rVV10", "program": "VASP 6.6.1", "in_general": "The crystal is relaxed with density functional theory in VASP, a plane-wave PAW code, using rVV10, a nonlocal van der Waals functional, with spin. DFT starts from a learned potential's guess (PET-MAD or PET-OMat) where that lies near the starting structure, and from the starting structure too where the guess goes far. A few collinear magnetic orders are tried wherever a moment survives, and the relaxation keeps the starting symmetry unless such an order lowers it. All this is at 0 K, for perfectly ordered crystals, without zero-point energy, spin–orbit coupling or a Hubbard U. VASP gives the energies, forces and stresses, and our own optimiser moves the atoms and the cell, with the stress corrected for the finite cutoff."}, "notes": ["Ce's 4f electrons are in the valence. Functionals often place such levels poorly, and we haven't tested rVV10 on them."], "values": {"volume_Å3_per_atom": 10.63, "density_g_per_cm3": 5.73, "formation_energy_eV_per_atom": -0.592, "band_gap_eV": 0.0, "magnetic_order": "none"}, "structure": {"cell": {"a": 7.201, "c": 4.099}, "sites": [["Ce", "4g", 0.1862, 0.6862, 0], ["B", "4e", 0, 0, 0.202], ["B", "4h", 0.4114, 0.9114, 0.5], ["B", "8j", 0.0387, 0.1755, 0.5]], "relaxed_in": "rVV10", "starting_structure": "a measured one from the Crystallography Open Database", "before_relaxation": {"space_group": "P4/mbm", "cell": {"a": 7.203, "c": 4.101}, "sites": [["Ce", "4g", 0.1855, 0.6855, 0], ["B", "4e", 0, 0, 0.202], ["B", "4h", 0.412, 0.912, 0.5], ["B", "8j", 0.0388, 0.1745, 0.5]]}}, "measured": ["Measured at an unlisted temperature: a = 7.203 Å and c = 4.101 Å (Zeitschrift für Naturforschung B 62, 896, 2007; COD 7209492). The relaxed volume is 0.1% smaller. In the measured cell, the relaxed fractional coordinates put every atom within 0.01 Å of its measured place."], "notes_on_the_results": {"notes": ["Relaxed CeB₄: space group P4/mbm, 20 atoms in the primitive cell, 10.63 Å³ per atom, 5.73 g/cm³", "Neighbours: Ce has 18 B at 2.75 to 3.08 Å and 5 Ce (4 at 3.72 and 1 at 3.79 Å). B1 has 5 B (1 at 1.66 and 4 at 1.78 Å) and 4 Ce at 2.75 Å. B2 has 3 B (2 at 1.74 and 1 at 1.80 Å) and 6 Ce (4 at 2.93 and 2 at 3.08 Å). B3 has 5 B (1 at 1.74, 2 at 1.78 and 2 at 1.83 Å) and 4 Ce (2 at 2.80 and 2 at 2.85 Å).", "Formation energy: −0.592 eV per atom, from fcc Ce (space group Fm-3m) and α-rhombohedral B (space group R-3m).", "Magnetism: no moments survive from a start with parallel spins.", "Band gap (rVV10): none, so it is a metal. The density of states at the Fermi level, averaged over about 0.1 eV, is 0.70 per eV per atom."]}, "run_times": {"this_calculation": ["VASP, rVV10 single point, 2 runs (20 atoms): 77 s (24 k-points, spin-polarised, light settings) and 2.2 min (216 k-points) on 32 vCPUs.", "The learned potential PET-OMat, finite-difference Hessian to precondition DFT's relaxation (20 atoms): 11 s on 4 vCPUs (AMD EPYC).", "VASP, rVV10 relaxation (20 atoms, 80 k-points, 4 steps): 3.4 min on 32 vCPUs (AMD EPYC).", "VASP, rVV10 single point with band energies (20 atoms, 216 k-points, bands at 77 k-points): 2.9 min on 32 vCPUs (AMD EPYC).", "Together these used 5.3 vCPU-hours."]}}